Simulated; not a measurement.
{"formula": "FrClF3", "space_group": "I4/mmm", "property": "electric field gradients and quadrupole couplings", "method": {"name": "r²SCAN", "program": "dft", "known_error": "In our tests on 74 crystals, 83 quadrupole couplings of various elements lay typically 10% from the measured ones, and within 25% four times in five, though small ones can be far off."}, "notes": ["The gradients are for atoms at rest. Vzz is the tensor's principal value of largest size. A coupling is the size of eQVzz/h, for the isotope's tabulated quadrupole moment Q (Stone, IAEA, INDC(NDS)-0833, 2021). A site's number counts its element's sites in the structure's order.", "We haven't compared a gradient at Fr with measurement, so the known error doesn't cover it.", "The values leave out spin–orbit coupling.", "The remaining notes are on the crystal's structure and ground state.", "Nearly all the compounds of Fr from which the hull is built are copies of like elements' compounds, so a missing competing phase is likelier than usual.", "The gap of a halide in r²SCAN is typically 25 to 35% too narrow, by our tests."], "values": {"sites": {"Fr": {"Vzz_1e21_V_per_m2": 1.52, "asymmetry": 0.0}, "Cl1": {"Vzz_1e21_V_per_m2": 72.5, "asymmetry": 0.0, "Vzz_axis": "along c (towards a neighbouring F)", "isotope": "35Cl", "quadrupole_coupling_size_MHz": 143, "highest_NQR_line_MHz": 71.6}, "Cl2": {"Vzz_1e21_V_per_m2": -74.7, "asymmetry": 0.0, "Vzz_axis": "along c", "isotope": "35Cl", "quadrupole_coupling_size_MHz": 148, "highest_NQR_line_MHz": 73.8}, "F1": {"Vzz_1e21_V_per_m2": 21.2, "asymmetry": 0.0}, "F2": {"Vzz_1e21_V_per_m2": 22.5, "asymmetry": 0.11}}}, "structure": {"cell": {"a": 6.724, "c": 9.473}, "sites": [["Fr", "4d", 0, 0.5, 0.25], ["Cl", "2a", 0, 0, 0], ["Cl", "2b", 0, 0, 0.5], ["F", "4e", 0, 0, 0.1978], ["F", "8h", 0.3086, 0.3086, 0]], "relaxed_in": "r²SCAN", "starting_structure": "a guess, made by putting other elements into another crystal's structure, with its cell estimated from like compounds, by learned potentials and a fit to DFT's volumes"}, "ground_state": {"method": "r²SCAN", "program": "dft", "energy_above_hull_meV_per_atom": 4, "magnetic_order": "none"}, "notes_on_the_results": {"notes": ["By Löwdin's projections, Cl1's p orbital along the axis of Vzz holds 0.79 electrons, and the two across it 1.97 each on average; Cl2's p orbital along the axis of Vzz holds 1.98 electrons, and the two across it 0.92 each on average. These counts move charge from anions to cations, so they compare only between sites with like neighbours, and to about 0.03 electron. In our tests such counts followed large changes of a gradient, but not always those of about 10%."]}, "run_times": {"this_property": ["r²SCAN single point with electric field gradients (10 atoms, 192 k-points): 17 s on 4 vCPUs (Intel Xeon).", "r²SCAN single point (10 atoms, 192 k-points): 20 s on 4 vCPUs (Intel Xeon).", "Together these used 2.5 vCPU-minutes."]}}